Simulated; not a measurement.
{"formula": "K6Yb3P5S20", "space_group": "C2/c", "property": "relaxed structure and ground state", "method": {"name": "r²SCAN+rVV10", "program": "dft", "spin_orbit_shift_from": {"band gap": "r²SCAN+rVV10+SOC", "formation energy": "r²SCAN+rVV10+SOC"}, "in_general": "The crystal is relaxed with density functional theory in a plane-wave PAW code, using r²SCAN+rVV10, with spin. That is r²SCAN, a meta-GGA functional, with the nonlocal rVV10 term for dispersion forces. DFT starts from a learned potential's guess (PET-MAD or PET-OMat) where that lies near the starting structure, and from the starting structure too where the guess goes far. A few collinear magnetic orders are tried wherever a moment survives, and the relaxation keeps the starting symmetry unless such an order lowers it. All this is at 0 K, for perfectly ordered crystals, without zero-point energy, spin–orbit coupling or a Hubbard U.", "caveats": ["r²SCAN binds trivalent Yb too weakly, by about 0.6 eV for each Yb atom beyond its usual error, and divalent YbCl₂ by 0.4, in our tests against measurement. It also puts Yb's filled 4f levels too high, which narrows the gap of a compound of divalent Yb or closes it.", "The edges weren't searched for, so the gap with spin–orbit coupling may be narrower."]}, "notes": ["r²SCAN binds trivalent Yb too weakly, by about 0.6 eV for each Yb atom beyond its usual error, and divalent YbCl₂ by 0.4, in our tests against measurement. It also puts Yb's filled 4f levels too high, which narrows the gap of a compound of divalent Yb or closes it."], "caution": "Some of these results are doubtful; see the notes after them.", "structure": {"cell": {"a": 26.977, "b": 12.537, "c": 25.183, "beta": 118.15}, "sites": [["K", "8f", 0.03, 0.1791, 0.0207], ["K", "8f", 0.0701, 0.2126, 0.2276], ["K", "8f", 0.0722, 0.1989, 0.7312], ["K", "8f", 0.1665, 0.3268, 0.5779], ["K", "8f", 0.1778, 0.4066, 0.3623], ["K", "8f", 0.2152, 0.2949, 0.0743], ["Yb", "8f", 0.0138, 0.486, 0.877], ["Yb", "8f", 0.1286, 0.0084, 0.442], ["Yb", "8f", 0.2334, 0.0387, 0.2454], ["P", "8f", 0.0692, 0.2647, 0.4103], ["P", "8f", 0.0856, 0.2607, 0.9074], ["P", "8f", 0.1263, 0.4505, 0.6915], ["P", "8f", 0.169, -0.0039, 0.5977], ["P", "8f", 0.1808, 0.0311, 0.3414], ["S", "8f", 0.0247, 0.1262, 0.3909], ["S", "8f", 0.0364, 0.1318, 0.8993], ["S", "8f", 0.0453, 0.3602, 0.4612], ["S", "8f", 0.0511, 0.3498, 0.3333], ["S", "8f", 0.0541, 0.3441, 0.8277], ["S", "8f", 0.0684, 0.3597, 0.6229], ["S", "8f", 0.0816, 0.4576, 0.2212], ["S", "8f", 0.0866, 0.3658, 0.9709], ["S", "8f", 0.0945, 0.0485, 0.5313], ["S", "8f", 0.0983, 0.0292, 0.3208], ["S", "8f", 0.1524, 0.2294, 0.4531], ["S", "8f", 0.1627, 0.2023, 0.9309], ["S", "8f", 0.1592, 0.1351, 0.1413], ["S", "8f", 0.1719, 0.4591, 0.163], ["S", "8f", 0.1822, 0.3602, 0.7616], ["S", "8f", 0.1937, 0.0968, 0.7986], ["S", "8f", 0.2007, 0.1679, 0.309], ["S", "8f", 0.2099, 0.1115, 0.661], ["S", "8f", 0.2153, 0.0422, 0.0555], ["S", "8f", 0.2303, 0.0258, 0.4321]], "relaxed_in": "r²SCAN+rVV10", "starting_structure": "a measured one from the Crystallography Open Database", "before_relaxation": {"space_group": "C2/c", "cell": {"a": 27.12, "b": 12.551, "c": 25.193, "beta": 118.94}, "sites": [["K", "8f", 0.0308, 0.1786, 0.0217], ["K", "8f", 0.0686, 0.2107, 0.2303], ["K", "8f", 0.0722, 0.2054, 0.732], ["K", "8f", 0.1682, 0.3326, 0.577], ["K", "8f", 0.1779, 0.4018, 0.3624], ["K", "8f", 0.2178, 0.2899, 0.0736], ["Yb", "8f", 0.0141, 0.4903, 0.8775], ["Yb", "8f", 0.125, 0.0062, 0.4374], ["Yb", "8f", 0.2327, 0.0302, 0.2434], ["P", "8f", 0.0674, 0.2624, 0.4078], ["P", "8f", 0.0831, 0.2621, 0.9056], ["P", "8f", 0.1267, 0.4623, 0.69], ["P", "8f", 0.1697, 0.0006, 0.5947], ["P", "8f", 0.1773, 0.0278, 0.3362], ["S", "8f", 0.021, 0.1267, 0.3848], ["S", "8f", 0.0341, 0.1338, 0.8969], ["S", "8f", 0.0454, 0.356, 0.4604], ["S", "8f", 0.0503, 0.3509, 0.332], ["S", "8f", 0.0505, 0.3483, 0.8263], ["S", "8f", 0.0679, 0.3733, 0.6204], ["S", "8f", 0.0821, 0.4445, 0.2177], ["S", "8f", 0.0863, 0.3658, 0.9706], ["S", "8f", 0.0935, 0.0479, 0.5278], ["S", "8f", 0.0951, 0.0302, 0.3158], ["S", "8f", 0.1503, 0.2248, 0.4515], ["S", "8f", 0.1599, 0.2024, 0.9277], ["S", "8f", 0.163, 0.1311, 0.1393], ["S", "8f", 0.1736, 0.4496, 0.1634], ["S", "8f", 0.1819, 0.3695, 0.7601], ["S", "8f", 0.1911, 0.1003, 0.7954], ["S", "8f", 0.1958, 0.1628, 0.3013], ["S", "8f", 0.2087, 0.1166, 0.6585], ["S", "8f", 0.2154, 0.0325, 0.0523], ["S", "8f", 0.2264, 0.0249, 0.4279]]}}, "values": {"volume_Å3_per_atom": 27.61, "density_g_per_cm3": 2.74, "formation_energy_eV_per_atom": -1.156, "cohesive_energy_eV_per_atom": 3.85, "band_gap_eV": 0.17, "least_direct_gap_eV": 0.17, "formation_energy_with_spin_orbit_eV_per_atom": -1.163, "band_gap_with_spin_orbit_eV": 0.11, "magnetic_order": "ferrimagnetic", "net_spin_moment_μB_per_formula_unit": 0.99, "largest_atomic_spin_moment_μB": 0.76}, "measured": ["The calculation began from the structure of COD 4112969 (Journal of the American Chemical Society, 2004, doi:10.1021/ja0474648)."], "notes_on_the_results": {"notes": ["Relaxed K₆Yb₃P₅S₂₀: space group C2/c, 136 atoms in the primitive cell, 27.61 Å³ per atom, 2.74 g/cm³", "Neighbours: K1 has 7 S at 3.20 to 3.42 Å [1 more S at 4.02 Å]. K2 has 6 S at 3.07 to 3.40 Å [1 more S at 4.05 Å]. K3 has 7 S at 3.17 to 3.52 Å. K4 has 8 S (7 at 3.22 to 3.45 and 1 at 3.89 Å) [1 more S at 4.46 Å]. K5 has 7 S (6 at 3.14 to 3.48 and 1 at 3.91 Å) [1 more S at 4.35 Å]. K6 has 8 S at 3.20 to 3.61 Å [1 more S at 4.21 Å]. Yb1 and Yb3 have 6 S at 2.68 to 2.74 Å. Yb2 has 8 S at 2.77 to 2.88 Å. P1, P2, P3, P4 and P5 have 4 S at 2.02 to 2.08 Å. S1, S2, S3, S5, S6, S7, S8, S11, S12, S13, S14, S16, S18 and S20 have 1 P at 2.02 to 2.07 Å, 1 Yb at 2.68 to 2.88 Å and 2 K at 3.07 to 3.61 Å. S4 and S17 have 1 P at 2.06 to 2.08 Å, 1 Yb at 2.70 to 2.74 Å and 3 K at 3.18 to 3.45 Å. S9 has 1 P at 2.02 Å, 1 Yb at 2.85 Å and 3 K (1 at 3.29, 1 at 3.40 and 1 at 3.89 Å). S10 and S15 have 1 P at 2.03 to 2.04 Å, 1 Yb at 2.68 to 2.77 Å and 2 K (1 at 3.11 to 3.37 and 1 at 3.50 to 3.91 Å). S19 has 1 P at 2.04 Å, 1 Yb at 2.78 Å and 2 K at 3.14 and 3.20 Å. The shortest K–P distance is 3.77 Å.", "DFT ends in this structure both from the starting structure and from a learned potential's guess.", "Formation energy: −1.156 eV per atom, from bcc K (space group Im-3m), fcc Yb (space group Fm-3m), black P (space group Cmce; measured enthalpies usually start from red P or else from white P, which lies higher) and orthorhombic S₈ (space group Fddd).", "Magnetism: undecided, since a doubled cell would be over our limit of 160 atoms, and so no order that alternates from cell to cell was tried. The results here are for the lowest order that was found without doubling the cell, which is ferrimagnetic, with a net moment of 0.99 μB per formula unit (μ₀M = 0.012 T). There too, the lowest states are too close to rank with confidence. Spins are parallel out to 6.68 Å, and opposed in all of the Yb2–Yb3 pairs at 6.77 Å and in all of the Yb1–Yb2 pairs at 6.78 Å. The moments within atomic spheres, whose radii are about 0.4 of each atom's shortest bond and so grow with it, are Yb1 0.74, Yb2 −0.75, Yb3 0.75 μB.", "This is the lowest state found from 59 collinear starts. On the structure relaxed from parallel spins, rougher runs with fewer k-points give the states these energies in meV per Yb, by the share of pairs that are opposed: none of Yb1–Yb1 at 6.08 Å, none of Yb3–Yb3 at 6.32 Å, none of Yb1–Yb3 at 6.68 Å and half of Yb2–Yb3 at 6.77 Å, −0.2; all of Yb1–Yb1 at 6.08 Å, all of Yb3–Yb3 at 6.32 Å, none of Yb1–Yb3 at 6.68 Å and none of Yb2–Yb3 at 6.77 Å, −0.1; none of Yb1–Yb1 at 6.08 Å, all of Yb3–Yb3 at 6.32 Å, half of Yb1–Yb3 at 6.68 Å and half of Yb2–Yb3 at 6.77 Å, −0.1; parallel, 0; this order (none of Yb1–Yb1 at 6.08 Å, none of Yb3–Yb3 at 6.32 Å, none of Yb1–Yb3 at 6.68 Å and all of Yb2–Yb3 at 6.77 Å), +9.4. With the full k-points, and relaxed only where that promised a gain, this state lies 4.6 meV per Yb below parallel spins. Relaxing this order promised next to no gain, so its structure is the one to which the parallel start relaxed. The order that is lowest in the list has no final run to set against this one, so the pattern of the opposed spins is in doubt. The list leaves out further states, from −0.1 up.", "Band gap (r²SCAN+rVV10): 0.17 eV, direct, at Γ. Both edges belong to the minority spin. The conduction bands are as low at the zone-boundary point k = (0.5, 0.5, 0), to within 0.01 eV. Here k is in the reciprocal axes of the conventional cell.", "Band gap in r²SCAN+rVV10, with spin–orbit coupling: 0.11 eV, against 0.17 eV without it. The edges weren't searched for, so the gap with it may be narrower. That change is small, as is the mean one in the direct gaps, so these bands are taken not to be inverted by it.", "Spin moments in μB with the coupling (and without it, on the same k-mesh), given without their signs, and started from the ground state's own along c: Yb 0.68 (0.75), net 0.90 (1.00) per formula unit. Orbital moments aren't counted.", "In r²SCAN+rVV10 the coupling lowers the formation energy by 0.007 eV per atom, to −1.163."], "on_the_method": {"caveats": ["Relaxing this order promised next to no gain, so its structure is the one to which the parallel start relaxed. The order that is lowest in the list has no final run to set against this one, so the pattern of the opposed spins is in doubt."]}}, "run_times": {"this_calculation": ["The learned potential PET-MAD, first guess at the structure, which DFT may not use (136 atoms): 44 s on 4 vCPUs (AMD EPYC).", "r²SCAN+rVV10 single point, with its SCF unconverged, 58 runs (136 atoms, spin-polarised): from 12 min to 82 min (both of those: 4 k-points, light settings) on 16 vCPUs, summing to 27 h.", "r²SCAN+rVV10 single point, with its SCF unconverged, 6 runs (136 atoms, spin-polarised): from 22 min (12 k-points) to 2.2 h (24 k-points) on 32 vCPUs, summing to 6.6 h.", "r²SCAN+rVV10 single point, 62 runs (136 atoms, spin-polarised): from 39 min (4 k-points, light settings) to 20 h (12 k-points) on 32 vCPUs, summing to 146 h.", "r²SCAN+rVV10 single point, 4 runs (136 atoms, 4 k-points): from 2.6 min (light settings) to 55 min (spin-polarised) on 16 vCPUs, summing to 1.8 h.", "r²SCAN+rVV10 relaxation, with its SCF unconverged (136 atoms, 12 k-points, spin-polarised): 36 min on 32 vCPUs (Intel Xeon).", "r²SCAN+rVV10 relaxation, with its SCF unconverged (136 atoms, 3 k-points, spin-polarised): 23 min on 16 vCPUs (AMD EPYC).", "r²SCAN+rVV10 relaxation, 2 runs (136 atoms, spin-polarised): 1.7 h (3 k-points, 6 steps) and 7.9 h (12 k-points, 8 steps) on 32 vCPUs (AMD EPYC).", "r²SCAN+rVV10 single point, out of memory, 2 runs (136 atoms, 24 k-points, spin-polarised): 3 s each on 32 vCPUs (AMD EPYC).", "r²SCAN+rVV10 single point with band energies, 2 runs (136 atoms, 12 k-points, spin-polarised): 29 min (bands at 28 k-points) and 55 min (bands at 34 k-points) on 32 vCPUs (AMD EPYC).", "r²SCAN+rVV10+SOC single point with band energies (136 atoms, 4 k-points, bands at 12 k-points): 4.8 h on 32 vCPUs (AMD EPYC).", "Together these used 5884 vCPU-hours."]}}